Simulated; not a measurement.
{"series": "The residual resistivity of amorphous Ru–Al–C with Ru:Al about 2:3", "what_changes": "the share of C", "about": "These values are gathered from the members' own records, and the series may have further members that aren't given here. A pair of members is compared in the methods that have both. The methods disagree on it if two put it in opposite orders, each by more than any stated margin, and it's otherwise too close to tell if one is within that margin. Signs are counted likewise. A percentage is null where the mean size is within the margin. Agreement between methods doesn't show that they're right.", "quantities": [{"quantity": "the residual resistivity, in µΩ·cm", "methods_and_checks": ["The Kubo–Greenwood formula on plane-wave DFT in VASP, with our own extrapolation from an added scattering rate η to none, in three glasses of about 140 atoms that a learned potential quenched, with their atoms at rest after relaxations by a learned potential and then PBEsol. The cells' scatter leaves a value unsure by several per cent or more, in all the methods alike, so close members' order is unsure. We haven't tested the size of the glass's cell, or the speed of its quench. This method missed its lab check on glasses. r²SCAN (or PBEsol, for one with moments) was off by a factor of 1.5 on average, where our limit for passing is 1.35, against the measured resistivities of 14 amorphous alloys of transition metals with Si, Al or N. It was too low for 12 of them, and sevenfold too low for the richest in Si. It also put two of Ti with Si in the wrong order, among three pairs that differ only in composition. All were of two elements, only one had N, and none had Cu, Ru, Rh, Ir, B, C, O or two transition metals."], "members": [{"member": "10.0 at.% C", "note": "Above about 300 µΩ·cm, localisation and the functionals' too small gaps matter, so the true value may be far higher. Up to 4 of a cell's light atoms ended within 1.6 Å of another, and so are bonded to each other. A relaxation stopped early, with forces of up to 0.17 eV/Å and pressures of up to 0.1 GPa.", "r²SCAN": 405.0, "PBEsol": 376.0, "LDA": 373.0}, {"member": "25.0 at.% C", "note": "Above about 300 µΩ·cm, localisation and the functionals' too small gaps matter, so the true value may be far higher. Up to 21 of a cell's light atoms ended within 1.6 Å of another, and so are bonded to each other. A relaxation stopped early, with forces of up to 0.28 eV/Å and pressures of up to 0.2 GPa.", "r²SCAN": 401.0, "PBEsol": 370.0, "LDA": 367.0}], "agreement": {"margin": 10.0, "all methods": {"on_each_member's_sign": {"agree": 2, "disagree": 0}, "on_each_pair's_order": {"agree": 0, "disagree": 0, "too_close_to_tell": 1}}, "PBEsol against r²SCAN": {"on_each_member's_sign": {"agree": 2, "disagree": 0}, "on_each_pair's_order": {"agree": 0, "disagree": 0, "too_close_to_tell": 1}, "mean_difference": -30.0, "mean_absolute_difference_as_percent_of_the_mean_size": 7.4, "mean_absolute_difference_in_changes_between_members_as_percent_of_their_mean_size": null}, "LDA against r²SCAN": {"on_each_member's_sign": {"agree": 2, "disagree": 0}, "on_each_pair's_order": {"agree": 0, "disagree": 0, "too_close_to_tell": 1}, "mean_difference": -33.0, "mean_absolute_difference_as_percent_of_the_mean_size": 8.2, "mean_absolute_difference_in_changes_between_members_as_percent_of_their_mean_size": null}}}]}